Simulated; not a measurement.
{"film": "amorphous In–Ga–Zn oxide (In:Ga:Zn = 3:2:1)", "defect": "an oxygen vacancy", "method": "Plane-wave PAW DFT in VASP 6.6.1, with the potentials In_d, Ga_d_GW, Zn, O and H, at 450 eV, in a periodic amorphous cell of about 72 metal atoms, made self-consistent at the one k-point (¼, ¼, ¼). Each run begins with a rough one in PBEsol, which in a charged cell gives a BRMIX warning, as it starts from neutral atoms. Every run is a single point at a structure that r²SCAN relaxed in our DFT code, in a cell that a learned potential had quenched. A defect's structure is a minimum from a search about one site. It needn't be the lowest there, nor its charge the stable one. The cell has one defect for about 100 O, and a uniform background cancels any charge. Its O are matched to the perfect film's by the least movement, which also names any vacant site, and a distance from the defect is from the nearest of that site and its H. r²SCAN and LAK are meta-GGAs, and HSE06 is a screened hybrid. A quadrupole coupling, as NMR sees it, is C_Q = eQV_zz/h, where V_zz is the largest principal value in size of the electric field gradient at the nucleus, with the atoms at rest and no spin. η is that tensor's asymmetry, from 0 to 1, and near 1 the sign of C_Q means little. Q is 2.85783 for ²H, −25.58 for ¹⁷O, 772 for ¹¹⁵In, 107 for ⁷¹Ga and 122 for ⁶⁷Zn, in mb (Pyykkö, Mol. Phys. 116, 1328, 2018), the last good to 8%. The cores are frozen, so their polarisation is left out. The atoms described are any H, any hydroxyl's O, the nearest metal to any H on metal and, where electrons are trapped, the nearby metal or pair of metals whose spheres gain most s electrons in r²SCAN. Beside an H, those must also match the metals that hold the electrons in our DFT code. If that leaves no O or no metal, the most changed one is added, which is that within 4 Å whose 1s level the defect moves most, up or down. In, Ga and Zn count as bonded to O within 2.65, 2.35 and 2.5 Å, and to H within 2.45, 2.2 and 2.25, and H to O within 1.3.", "film's_making": "The film is modelled by 8 cubic, periodic and stoichiometric cells of 174 atoms, with no surface and no hydrogen of their own. A learned potential cooled each from a melt, at 10 K/ps from 1,900 to 700 K, at no pressure. r²SCAN relaxed the cells to zero pressure, though a cube keeps a shear stress of about 1 GPa, and aged them: it put a vacancy (neutral, and +2) or a proton at each O, or a hydride beside each metal atom, relaxed, undid that and relaxed again, and kept any form that was over 0.04 eV lower with no O–O or metal–metal bond. A wider search can still find lower ones. A sputtered or ALD film isn't made so, and its structure may differ.", "known_errors": "Against PySCF's r²SCAN with all electrons in 11 small molecules, the gradients at In, Ga and Zn were on average 10 to 12% too small with the usual potentials, and 2 to 4% with semicore ones, which free the next s and p shells. With either they were about 4% too small at O, and 3% too large at H. In four cells of amorphous InGaZnO₄, semicore potentials raised In's by 10%, Ga's by 9% and Zn's by 4%. No value here is corrected for that. In five defects' cells with the usual potentials, a cutoff of 600 eV or four k-points moved an element's in r²SCAN by under 1% on average. No larger cell was tried, and no second code has repeated a film.", "lab_check": "Against seven measured couplings of Zn, Ga and O in crystalline oxides and hydroxides, r²SCAN's median miss was 20%, which misses our bar of 15%, LAK's 20% and HSE06's 18%. r²SCAN's were 20 to 26% too small at three Ga, 43% at the one Zn, and up to 17% too large at three O. With semicore potentials, which we tried afterwards, its median miss was 18%. We found none at In or H, or in a film.", "series": "Quadrupole couplings: oxygen vacancies in amorphous In–Ga–Zn oxide (In:Ga:Zn = 3:2:1)", "cell": {"name": "cell 2, site 170", "atoms_with_no_defect": "In36 Ga24 Zn12 O102", "side_Å": 13.08, "film's_density_g/cm³": 6.15}, "charge": "+2", "metals_about_the_vacant_site_in_the_perfect_film": "In2Ga", "atoms_within_4_Å_of_the_defect_or_described_below,_by_their_numbers_in_this_cell,_xyz_in_Å": "the vacant site: 0.00 0.00 0.00; O 97: -0.38 1.72 0.35; In 28: 1.64 1.02 0.68; O 81: -1.95 -1.31 0.54; In 25: -2.01 0.66 1.23; Ga 54: 0.18 -1.67 -1.98; O 160: 1.59 -0.53 -2.11; O 146: 0.21 -2.84 -0.55; O 130: 2.84 -0.79 0.17; Ga 51: -0.88 -2.73 0.95; O 76: -2.92 0.89 -0.90; O 164: -0.86 0.27 3.06; O 77: 1.96 -0.04 2.55; O 85: -1.47 -1.24 -2.60; Ga 39: -1.88 2.37 -1.45; O 105: -0.41 2.20 -2.56; Ga 49: 0.53 -1.00 3.27; O 144: 0.26 -2.63 2.45; In 11: -3.17 -1.30 -1.40; O 80: 3.13 1.93 -0.57; In 34: 1.04 0.95 -3.46; O 168: 1.74 3.05 1.41; Ga 45: 3.28 -1.29 -1.57", "nuclei": [{"nucleus": "¹⁷O of atom 160", "is": "the most changed O within 4 Å", "neighbours_(and_how_many_O_each_metal_has)": "Ga at 1.82 Å (4 O), Ga at 1.93 Å (4 O), In at 2.08 Å (5 O)", "from_the_defect_Å": 2.7, "in_the_perfect_film": "Ga at 1.86 Å (4 O), Ga at 1.88 Å (4 O), In at 2.07 Å (5 O)", "moved_from_there_Å": 0.21, "in_the_perfect_film_in_r²SCAN": {"C_Q_MHz": 6.3, "η": 0.29}, "C_Q_MHz": {"r²SCAN": 5.36, "LAK": 4.99, "HSE06": 5.59}, "η": {"r²SCAN": 0.25, "LAK": 0.29, "HSE06": 0.23}}, {"nucleus": "¹¹⁵In of atom 28", "is": "the most changed metal within 4 Å", "neighbours": "O at 2.14, 2.16, 2.16, 2.18 and 2.24 Å; nearest metal Ga at 3.12 Å", "from_the_defect_Å": 2.05, "in_the_perfect_film": "O at 2.04, 2.12, 2.13, 2.17 and 2.23 Å; nearest metal Ga at 3.01 Å", "moved_from_there_Å": 0.17, "in_the_perfect_film_in_r²SCAN": {"C_Q_MHz": -194, "η": 0.3}, "C_Q_MHz": {"r²SCAN": 191, "LAK": 185, "HSE06": 202}, "η": {"r²SCAN": 0.43, "LAK": 0.44, "HSE06": 0.47}}], "other_atoms_within_4_Å": {"columns": "the atom (and its neighbours), its distance from the defect in Å, C_Q in MHz in the perfect film in r²SCAN, the same here in r²SCAN, LAK and HSE06, and η here in r²SCAN", "rows": ["O 97 (In3, was In2Ga) 1.79 6.45 3.62 3.40 3.81 0.69", "O 81 (In2Ga) 2.41 4.46 4.97 4.57 5.24 0.51", "In 25 (6 O) 2.44 158 -156 -155 -163 0.75", "Ga 54 (4 O) 2.60 -10.9 22.3 22.4 23.2 0.56", "O 146 (Ga3) 2.90 4.18 4.41 4.13 4.57 0.37", "O 130 (In2Ga, was In2Ga2) 2.95 2.93 4.20 3.89 4.40 0.60", "Ga 51 (4 O) 3.02 9.1 -11.9 -12.0 -12.6 0.38", "O 76 (In3Ga) 3.19 -3.25 -4.03 -3.88 -4.15 0.15", "O 164 (InGa2) 3.19 6.16 5.62 5.30 5.84 0.36", "O 77 (In3Ga) 3.21 2.26 2.98 2.84 3.08 0.39", "O 85 (In2Ga) 3.23 4.97 4.58 4.23 4.82 0.63", "Ga 39 (4 O) 3.35 23.6 -11.3 -11.5 -11.7 0.49", "O 105 (In2Ga) 3.40 5.54 5.69 5.26 6.00 0.74", "Ga 49 (4 O) 3.46 10.7 9.5 9.6 10.1 0.66", "O 144 (InGa2) 3.60 6.05 5.94 5.49 6.21 0.18", "In 11 (6 O) 3.70 -217 -168 -167 -176 0.97", "O 80 (InGa2) 3.72 4.70 4.85 4.57 5.01 0.51", "In 34 (5 O) 3.74 -162 -151 -149 -158 0.96", "O 168 (In3) 3.78 6.16 4.95 4.63 5.16 0.72", "Ga 45 (4 O) 3.86 28.0 -28.9 -28.9 -30.3 0.96"]}, "run_times": ["r²SCAN ground state, with core levels and field gradients, in VASP, 2 runs (173 to 174 atoms): 671 to 974 s each on 16 vCPUs (AMD EPYC, Intel Xeon).", "LAK ground state, with core levels and field gradients, in VASP (173 atoms): 835 s on 16 vCPUs (AMD EPYC).", "HSE06 ground state, with core levels and field gradients, in VASP (173 atoms): 2,630 s on 16 vCPUs (Intel Xeon)."]}